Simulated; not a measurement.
{"formula": "Ta2Pt3S8", "space_group": "Pbam", "property": "lattice thermal conductivity", "of": {"temperature_K": 600}, "method": {"name": "the phonons' Boltzmann equation with three-phonon, four-phonon and isotope scattering, and wave-like tunnelling between branches, on forces from r²SCAN", "program": "The DFT code, phono3py 4.13 and FourPhonon 1.3, with our own scripts for the force constants", "known_error": "In our test of r²SCAN near 300 K on 44 crystals that are bonded in three dimensions, it lay typically 13% above single crystals' measured values and 50% above polycrystals', and one in ten was off by a factor of 2."}, "notes": ["The crystal is taken as perfectly ordered, and any mixing of its elements on one kind of site, as in a solid solution, would usually lower the conductivity, and greatly if their masses differ widely.", "The conductivity is a mean over directions, for the perfect lattice as it is at 0 K, whether or not that survives to this temperature.", "The force constants were fitted to the forces in 54 randomly displaced supercells, with Born charges found by perturbation theory with r²SCAN.", "The strongest bonds set the cubic forces' share, which says little of a loosely held atom.", "The carriers' medians are weighted by the heat that each mode carries, and that of the free path needn't be the product of the other two. These medians follow whichever modes still carry the heat, so more scattering can raise them.", "The carriers' speed along a direction is only its part that way, and the figures that name no direction are of the mean.", "Branches are counted from the lowest at each wavevector.", "The phonons' mesh has 225 wavevectors, and a listed mode's share of the heat is that of all its equivalent wavevectors together. The modes nearest Γ also stand for the longer waves that the mesh misses, so their shares, and those of the lowest frequencies, depend on the mesh.", "Tunnelling between branches is in the conductivity, and is left out of the shares of the heat and of the medians.", "The grains' walls are taken to scatter every phonon. The values by axis within one grain include tunnelling.", "An element's sites are numbered in the order in which the structure lists them.", "Wavevectors q are in the reciprocal axes of the conventional cell.", "The values leave out spin–orbit coupling."], "values": {"conductivity_W_per_m_K": 6.9, "conductivity_by_axis_W_per_m_K": {"a": 2.2, "b": 1.6, "c": 17}, "isotopically_pure_conductivity_W_per_m_K": 6.9, "conductivity_in_100_nm_grains_W_per_m_K": 4.5, "conductivity_by_axis_within_one_100_nm_grain_W_per_m_K": {"a": 1.1, "b": 0.9, "c": 12}, "frequency_below_which_heat_is_carried_in_100_nm_grains_cm-1": {"50%": 68, "90%": 144}, "percent_of_heat_by_the_lowest_three_branches_in_100_nm_grains": 26, "lattice_thermal_diffusivity_mm2_per_s": 3.5, "isochoric_heat_capacity_MJ_per_m3_K": 1.94, "heat_carriers": {"median_free_path_nm": 43, "median_speed_km_per_s": 2.1, "median_lifetime_ps": 16, "percent_of_heat_capacity_that_carries_half_the_heat": 2.1}, "heat_carriers_along_the_best_direction": {"median_speed_km_per_s": 2.1, "median_lifetime_ps": 13, "percent_of_heat_capacity_that_carries_half_the_heat": 2.2}, "heat_carriers_along_the_worst_direction": {"median_speed_km_per_s": 1.2, "median_lifetime_ps": 47, "percent_of_heat_capacity_that_carries_half_the_heat": 0.15}, "frequency_below_which_heat_is_carried_cm-1": {"50%": 48, "90%": 132}, "percent_of_heat_by_frequency_cm-1": {"0 to 20": 14, "20 to 40": 25, "40 to 60": 17, "60 to 80": 14, "80 to 100": 12, "100 to 120": 6, "120 to 140": 5, "140 to 160": 5, "over 160": 3}, "percent_of_heat_by_branch": {"1": 15, "2": 11, "3": 12, "4": 7, "5": 5, "6": 4, "7 to 78": 47}, "modes_that_carry_the_most_heat": [{"branch": 3, "at": "q = (1/5, 0, 1/15)", "equivalent_wavevectors": 4, "frequency_cm-1": 31, "speed_km_per_s": 3.6, "lifetime_ps": 66, "percent_of_heat": 3.0}, {"branch": 1, "at": "q = (1/5, 0, 0)", "equivalent_wavevectors": 2, "frequency_cm-1": 10, "speed_km_per_s": 1.6, "lifetime_ps": 560, "percent_of_heat": 2.6}, {"branch": 3, "at": "q = (0, 0, 1/15)", "equivalent_wavevectors": 2, "frequency_cm-1": 29, "speed_km_per_s": 3.9, "lifetime_ps": 65, "percent_of_heat": 1.9}, {"branch": 2, "at": "q = (0, 0, 1/15)", "equivalent_wavevectors": 2, "frequency_cm-1": 10, "speed_km_per_s": 1.7, "lifetime_ps": 260, "percent_of_heat": 1.5}, {"branch": 4, "at": "q = (2/5, 1/3, 1/15)", "equivalent_wavevectors": 8, "frequency_cm-1": 37, "speed_km_per_s": 2.6, "lifetime_ps": 43, "percent_of_heat": 1.5}, {"branch": 1, "at": "q = (1/5, 1/3, 1/15)", "equivalent_wavevectors": 8, "frequency_cm-1": 18, "speed_km_per_s": 1.8, "lifetime_ps": 63, "percent_of_heat": 1.3}, {"branch": 3, "at": "q = (2/5, 1/3, 1/15)", "equivalent_wavevectors": 8, "frequency_cm-1": 35, "speed_km_per_s": 2.6, "lifetime_ps": 34, "percent_of_heat": 1.3}, {"branch": 4, "at": "q = (0, 1/3, 1/15)", "equivalent_wavevectors": 4, "frequency_cm-1": 34, "speed_km_per_s": 3.2, "lifetime_ps": 48, "percent_of_heat": 1.2}], "heat_capacity_weighted_anharmonic_linewidth_percent_of_frequency": 1.3, "cubic_forces_at_classical_thermal_displacements_percent_of_harmonic": 21, "four_phonon_percent_of_heat_carrying_phonons_scattering": 11, "tunnelling_percent_of_conductivity": 2}, "structure": {"cell": {"a": 10.618, "b": 14.634, "c": 3.46}, "sites": [["Pt", "2a", 0, 0, 0], ["Pt", "4g", 0.1416, 0.2751, 0], ["Ta", "4h", 0.199, 0.8761, 0.5], ["S", "4g", 0.0321, 0.8427, 0], ["S", "4g", 0.2204, 0.9982, 0], ["S", "4h", 0.0703, 0.372, 0.5], ["S", "4h", 0.2362, 0.7107, 0.5]], "relaxed_in": "r²SCAN", "starting_structure": "a calculated one from the Materials Project"}, "ground_state": {"method": "r²SCAN", "program": "dft", "energy_above_hull_meV_per_atom": 0, "magnetic_order": "none"}, "notes_on_the_results": {"notes": ["The conductivity would be 17% higher without four-phonon scattering, and 11% lower in the relaxation-time approximation.", "Our own correction for the longest sound waves, which phono3py's mesh samples poorly, gives 7% of the conductivity.", "By the fitted force constants, the lowest optical mode at Γ is 21 cm⁻¹, moving the atoms mostly along c, with 39% of its kinetic energy on Pt (39% on Pt2), 37% on Ta and 24% on S; and the lowest mode of the waves that double the cell, at q = (0, 1/2, 0), is 14 cm⁻¹, moving the atoms mostly along c, with 45% of its kinetic energy on Pt (35% on Pt2 and 10% on Pt1), 33% on Ta and 22% on S. Under 40 cm⁻¹ the fit can be off by tens of cm⁻¹, and can hide a weak instability. A mode can be low because its atoms are heavy, so these shares needn't show which atom is held most loosely.", "A separate calculation of its harmonic spectrum, by frozen waves, found no imaginary mode at its own wavevectors.", "The remaining notes are on the crystal's structure and ground state.", "At its size, the gap in r²SCAN is typically 20 to 40% too narrow, by our tests, and can be under half the real one."]}, "run_times": {"this_property": ["Drawing of randomly displaced supercells: 2 s on 4 vCPUs (Intel Xeon).", "r²SCAN single point, 58 runs: from 16 s (78 atoms, 5 k-points) to 1.7 min (130 atoms, 12 k-points) on 16 vCPUs (AMD EPYC), summing to 33 min.", "r²SCAN DFPT permittivity and Born charges with their ground state (26 atoms, 60 k-points, 300-point k-mesh for the density and further k-points of its own for the field's response): 4.8 min on 16 vCPUs (AMD EPYC).", "phono3py and FourPhonon, phonon Boltzmann transport with three-phonon scattering and randomly sampled four-phonon processes, after a fit of force constants to given forces (26 atoms, 225 three-phonon q-points): 4.2 min on 16 vCPUs (AMD EPYC).", "Together these used 11 vCPU-hours."]}}